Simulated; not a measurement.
{"formula": "RhGe", "space_group": "Pnma", "property": "relaxed structure and ground state", "method": {"name": "r²SCAN+D3", "program": "dft", "in_general": "The crystal is relaxed with density functional theory in a plane-wave PAW code, using r²SCAN+D3, with spin. That is r²SCAN, a meta-GGA functional, with the D3(BJ) correction for dispersion forces. DFT starts from a learned potential's guess (PET-MAD or PET-OMat) where that lies near the starting structure, and from the starting structure too where the guess goes far. A few collinear magnetic orders are tried wherever a moment survives, and the relaxation keeps the starting symmetry unless such an order lowers it. All this is at 0 K, for perfectly ordered crystals, without zero-point energy, spin–orbit coupling or a Hubbard U. D3 adds an attraction between pairs of atoms, whose strength goes by their elements and their numbers of neighbours. It is used with Becke–Johnson damping and without its three-body term. D4 has one, but its pair terms differ too, since they depend on charges and have other fitted numbers. In the binding between layers, chains or molecules, that difference outweighed the triples in about half of 38 crystals that we compared. For some elements the pairs' strength can change abruptly with the number of neighbours, which put steps of up to 75 meV per atom in the energies of their measured crystals as we scaled the cells. Such steps turned up with Cr, Mn, Fe, Co, Ni, Ge, Mo, Tc, Ru, Pd, In, Sn, W, Re, Tl and Pb, though seldom with some of them."}, "notes": ["The dispersion term of r²SCAN+D3 can change abruptly with an atom's number of neighbours. As we scaled measured crystals' cells, this put steps of up to 5 meV per atom in the energies of some with Ge. We didn't check this crystal or its elements' references for such a step. One could make its cell and energy wrong."], "structure": {"cell": {"a": 5.647, "b": 3.275, "c": 6.423}, "sites": [["Rh", "4c", 0.0045, 0.25, 0.2029], ["Ge", "4c", 0.1915, 0.25, 0.5639]], "relaxed_in": "r²SCAN+D3", "starting_structure": "a measured one from the Crystallography Open Database", "before_relaxation": {"space_group": "Pnma", "cell": {"a": 5.7, "b": 3.25, "c": 6.48}, "sites": [["Rh", "4c", 0.007, 0.25, 0.202], ["Ge", "4c", 0.191, 0.25, 0.564]]}}, "values": {"volume_Å3_per_atom": 14.85, "density_g_per_cm3": 9.81, "formation_energy_eV_per_atom": -0.578, "band_gap_eV": 0.0, "magnetic_order": "none"}, "measured": ["Measured at an unlisted temperature: a = 5.700 Å, b = 3.250 Å and c = 6.480 Å (Wyckoff, Crystal Structures, volume 1, 1963; COD 9008941). The relaxed volume is 1.1% smaller. In the measured cell, the relaxed fractional coordinates put every atom within 0.02 Å of its measured place."], "notes_on_the_results": {"notes": ["Relaxed RhGe: space group Pnma, 8 atoms in the primitive cell, 14.85 Å³ per atom, 9.81 g/cm³", "Neighbours: Rh has 6 Ge at 2.46 to 2.55 Å and 4 Rh (2 at 2.89 and 2 at 3.08 Å). Ge has 6 Rh at 2.46 to 2.55 Å and 2 Ge at 2.83 Å.", "Formation energy: −0.578 eV per atom, from fcc Rh (space group Fm-3m) and Ge (space group Fd-3m).", "Magnetism: no moments. No lower state came from starting with parallel spins.", "Band gap (r²SCAN+D3): none, so it is a metal. The density of states at the Fermi level, averaged over about 0.1 eV, is 0.47 per eV per atom."]}, "run_times": {"this_calculation": ["r²SCAN+D3 single point, 5 runs (8 atoms): from 6 s (270 k-points, light settings) to 21 s (270 k-points, spin-polarised, light settings) on 4 vCPUs, summing to 70 s.", "r²SCAN+D3 relaxation (8 atoms, 320 k-points, 7 steps): 10 s on 16 vCPUs (AMD EPYC).", "r²SCAN+D3 single point with band energies (8 atoms, 360 k-points, bands at 315 k-points): 10 s on 16 vCPUs (AMD EPYC).", "s-dftd3, D3 dispersion energies at several volumes (8 atoms): 1 s on 4 vCPUs (AMD EPYC).", "Together these used 10 vCPU-minutes."]}}